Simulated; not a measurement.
{"formula": "Sr2Al6O11", "space_group": "Pnnm", "property": "infrared spectrum", "method": {"name": "r²SCAN, from the harmonic vibrations at Γ and the Born charges", "program": "dft", "known_error": "In our tests of r²SCAN on 200 measured infrared and Raman lines of 41 crystals, half of the frequencies were within 1.6% and nine in ten within 7%, soft ones worst, but no intensity was compared with a measurement."}, "notes": ["By symmetry, the optical modes are 29Ag + 29B1g + 25B2g + 25B3g, seen in Raman spectra alone; 25B1u + 33B2u + 33B3u, seen in infrared spectra alone; and 26Au, seen in neither.", "The lines are at their harmonic, transverse frequencies. Stability away from Γ wasn't calculated. Only some are described one by one, mostly the strongest. Intensities are areas, averaged over directions and for a mole of the formula as it's written. A relative one has the largest as 100, and is null where symmetry forbids the line. Brackets give the direction of the field that is absorbed. Only the main shares of the kinetic energy are given. A line with no motion named may still stretch bonds.", "The remaining notes are on the crystal's structure and ground state.", "The gap in r²SCAN is typically 20 to 30% too narrow, by our tests."], "caution": "Some of these results are doubtful; see the notes after them.", "structure": {"cell": {"a": 4.883, "b": 21.936, "c": 8.404}, "sites": [["Sr", "4g", 0.0394, 0.1545, 0], ["Sr", "4g", 0.3815, 0.6386, 0], ["Al", "2a", 0, 0, 0], ["Al", "2c", 0, 0.5, 0], ["Al", "4e", 0, 0, 0.3331], ["Al", "8h", 0.0086, 0.4256, 0.321], ["Al", "8h", 0.119, 0.286, 0.2054], ["O", "4g", 0.062, 0.2965, 0], ["O", "4g", 0.3294, 0.4551, 0], ["O", "4g", 0.3269, 0.0558, 0], ["O", "8h", 0.0035, 0.6537, 0.3186], ["O", "8h", 0.0248, 0.7843, 0.2629], ["O", "8h", 0.1503, 0.9513, 0.163], ["O", "8h", 0.1772, 0.5481, 0.1583]], "relaxed_in": "r²SCAN", "starting_structure": "a measured one from the Crystallography Open Database"}, "values": {"infrared_active_lines": 91, "strongest_line_cm-1": 785, "its_intensity_km_per_mol": 808, "total_intensity_km_per_mol": 12596, "highest_polar_longitudinal_frequency_cm-1": 965, "lines": [{"frequency_cm-1": 51, "symmetry": "B2g", "relative_intensity": null, "raman_active": true, "kinetic_energy": "Sr 73%, O 15%"}, {"frequency_cm-1": 462, "symmetry": "B1u (∥ c)", "relative_intensity": 94, "raman_active": false, "kinetic_energy": "O 59%, Al 41%"}, {"frequency_cm-1": 633, "symmetry": "B2u (∥ b)", "relative_intensity": 82, "raman_active": false, "kinetic_energy": "O 56%, Al 43%", "motion": "stretches Al–O"}, {"frequency_cm-1": 678, "symmetry": "B2u (∥ b)", "relative_intensity": 60, "raman_active": false, "kinetic_energy": "Al 61%, O 39%", "motion": "stretches Al–O"}, {"frequency_cm-1": 698, "symmetry": "B3u (∥ a)", "relative_intensity": 81, "raman_active": false, "kinetic_energy": "O 54%, Al 46%", "motion": "stretches Al–O"}, {"frequency_cm-1": 759, "symmetry": "B2u (∥ b)", "relative_intensity": 99, "raman_active": false, "kinetic_energy": "O 70%, Al 30%", "motion": "stretches Al–O"}, {"frequency_cm-1": 785, "symmetry": "B1u (∥ c)", "relative_intensity": 100, "raman_active": false, "kinetic_energy": "O 77%, Al 23%", "motion": "stretches Al–O"}, {"frequency_cm-1": 789, "symmetry": "B3u (∥ a)", "relative_intensity": 77, "raman_active": false, "kinetic_energy": "O 73%, Al 27%", "motion": "stretches Al–O"}, {"frequency_cm-1": 914, "symmetry": "B2u (∥ b)", "relative_intensity": 61, "raman_active": false, "kinetic_energy": "O 77%, Al 23%", "motion": "stretches Al–O"}, {"frequency_cm-1": 966, "symmetry": "B1g", "relative_intensity": null, "raman_active": true, "kinetic_energy": "O 71%, Al 29%", "motion": "stretches Al–O"}], "all_absorbing_lines_cm-1": [51, 80, 87, 90, 90, 102, 108, 110, 117, 120, 133, 148, 150, 155, 183, 192, 195, 200, 215, 222, 231, 238, 244, 254, 274, 279, 290, 305, 313, 321, 321, 327, 328, 338, 352, 352, 360, 360, 378, 390, 394, 396, 400, 403, 417, 428, 435, 436, 440, 445, 462, 468, 473, 493, 494, 513, 524, 534, 535, 538, 546, 548, 562, 572, 578, 600, 604, 610, 631, 633, 650, 650, 653, 671, 678, 698, 701, 754, 759, 785, 789, 793, 806, 812, 841, 859, 865, 874, 902, 914, 952], "their_relative_intensities": [0, 1, 16, 9, 8, 7, 0, 1, 1, 0, 15, 12, 18, 3, 23, 0, 4, 0, 1, 0, 0, 2, 1, 3, 0, 0, 2, 1, 4, 1, 5, 0, 4, 0, 0, 1, 16, 0, 2, 38, 2, 17, 35, 3, 27, 45, 11, 11, 18, 2, 94, 4, 47, 0, 48, 52, 0, 2, 36, 1, 17, 42, 2, 5, 35, 16, 2, 13, 0, 82, 15, 12, 7, 0, 60, 81, 0, 13, 99, 100, 77, 0, 39, 11, 16, 57, 22, 5, 10, 61, 4]}, "ground_state": {"method": "r²SCAN", "program": "dft", "energy_above_hull_meV_per_atom": 0, "magnetic_order": "none"}, "notes_on_the_results": {"notes": ["The second strongest line, at 759 cm⁻¹, is 99% as strong as the strongest, so a small error could make them change places.", "The Born charges, as means over directions and each element's atoms, are 2.50 for Sr, 2.67 for Al and −1.91 for O."]}, "run_times": {"this_property": ["r²SCAN DFPT Γ-point phonons, permittivity and Born charges with their ground state (76 atoms, 12 k-points, 48-point k-mesh for the field's response in a reduced basis): 50 min on 16 vCPUs (AMD EPYC)."]}}